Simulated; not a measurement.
{"formula": "Y10FeCd3", "space_group": "P6_3/mmc", "property": "magnetic ground state among collinear orders", "method": {"name": "r²SCAN", "program": "dft", "known_error": "On metals of V to Ni other than oxides and halides in our tests, it told rightly whether a magnet has a net moment or is an antiferromagnet in 82 of 96, made strong magnets' net moments 14% too large on average, and gave moments to 13 of 22 that have no magnetic order. Its competing phases and elements may have used any of our builds. Put on one zero, their energies agreed within 0.13 meV per atom in nine of ten, but about one magnetic run in fifty ended in another state."}, "notes": ["The moments are spins alone, and a site's is that within a sphere whose radius is about 0.4 of its atom's shortest bond.", "A label such as Y2 counts that element's sites, in the structure's order.", "r²SCAN puts the magnetic metals Cr, Fe and Co too low in energy beside many of their compounds, so one that has been made can seem unstable, most of all where that element is among its competing phases.", "Plain r²SCAN's moments in the antiferromagnetic metals that we tested were about right where the measured ones are large, but 1 to 2 μB too high where those are about 2 μB or less. Plain r²SCAN also gives moments, small or large, to many metals that have no magnetic order."], "caution": "Some of these results are doubtful; see the notes after them.", "structure": {"cell": {"a": 9.626, "c": 9.847}, "sites": [["Y", "2a", 0, 0, 0], ["Y", "6h", 0.5409, 0.0818, 0.25], ["Y", "12k", 0.2107, 0.4214, 0.0632], ["Fe", "2c", "1/3", "2/3", 0.25], ["Cd", "6h", 0.8866, 0.7732, 0.25]], "relaxed_in": "r²SCAN", "starting_structure": "a calculated one from the Materials Cloud three-dimensional crystals database, as copied in the data set Massive Atomic Diversity"}, "values": {"magnetic_order": "antiferromagnetic", "kind_of_order_is_decided_in_this_method": true, "net_moment_μB_per_formula_unit": 0.0, "site_moments_μB": {"Y2": [0.16, -0.16], "Y3": [0.15, -0.15], "Fe": [1.93, -1.93]}, "list_of_orders": [{"order": "the ground state's order (spins opposed in all of the Fe–Fe pairs at 7.42 Å)", "energy_meV_per_magnetic_atom": -53}, {"order": "spins opposed in half of the Fe–Fe pairs at 7.42 Å", "energy_meV_per_magnetic_atom": -25}, {"order": "spins opposed in 2/3 of the Fe–Fe pairs at 7.42 Å", "energy_meV_per_magnetic_atom": -19.6}, {"order": "spins opposed in 1/3 of the Fe–Fe pairs at 7.42 Å", "energy_meV_per_magnetic_atom": -13.2}, {"order": "parallel spins on Fe", "energy_meV_per_magnetic_atom": 0}]}, "ground_state": {"method": "r²SCAN", "program": "dft", "energy_above_hull_meV_per_atom": 15}, "notes_on_the_results": {"notes": ["By their coarse meshes of k-points, the list's energies can be several meV off.", "Spins are opposed in all of the Fe–Fe pairs at 7.42 Å and in none at 9.63 Å. The spins form alternating (001) layers, 4.9 Å apart.", "This is the lowest state found from nine collinear starts. The list's distances and energies, per Fe, are from rougher runs with fewer k-points, on the structure relaxed from parallel spins. With the full k-points, and relaxed only where that promised a gain, this state lies 55 meV per Fe below the state whose large Fe spins are parallel. Relaxing this order promised next to no gain, so its structure is the one to which the parallel start relaxed. The list leaves out the state without moments, which lies at +188."]}}